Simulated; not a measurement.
{"formula": "BaAu2GeS4", "space_group": "C222_1", "property": "Mössbauer parameters", "of": {"nucleus": "197Au"}, "method": {"name": "r²SCAN", "program": "dft", "known_error": "Those of linear gold(I) were 11 to 38% too small, and those of square-planar gold(III) up to 1.9 mm/s off, most of all where the measured one is near zero."}, "notes": ["Spin–orbit coupling is left out, which can move the gradients at and beside Au. In our tests it moved some heavy elements' by next to nothing, and Bi's in Bi₂Se₃ by over half.", "The remaining notes are on the crystal's structure and ground state.", "The gap in r²SCAN is typically 20 to 30% too narrow, by our tests."], "values": {"sites": {"Au": {"isomer_shift_mm_per_s": null, "quadrupole_splitting_mm_per_s": -5.02, "Vzz_1e21_V_per_m2": -47.0, "asymmetry": 0.18, "Vzz_axis": "towards a neighbouring S"}}}, "structure": {"cell": {"a": 6.471, "b": 11.122, "c": 11.096}, "sites": [["Ba", "4b", 0, 0.2272, 0.25], ["Au", "8c", 0.0207, 0.0925, 0.5932], ["Ge", "4a", 0.4791, 0, 0], ["S", "8c", 0.1806, 0.335, 1], ["S", "8c", 0.2167, 0.4903, 0.3324]], "relaxed_in": "r²SCAN", "starting_structure": "a guess, made by putting other elements into another crystal's structure, and relaxing or resizing it with learned potentials"}, "ground_state": {"method": "r²SCAN", "program": "dft", "energy_above_hull_meV_per_atom": 0, "magnetic_order": "none"}, "notes_on_the_results": {"notes": ["The parameters are for atoms at rest. Velocities are for the γ ray of 77.3 keV. The splitting has the sign of eQVzz, for the ground level's tabulated quadrupole moment Q of +547 mb (Stone, IAEA, INDC(NDS)-0833, 2021).", "At Au the isomer shift comes out as +1.95 mm/s.", "By Löwdin's projections in the DFT code, Au's d orbitals hold 9.68 electrons, and dxy + dx²−y² − (dxz + dyz)/2 − dz² is +0.22, with z along the axis of Vzz. These counts move charge from anions to cations, so they compare only between sites with like neighbours, and to about 0.03 electron. A positive imbalance makes Vzz more positive, but uneven p orbitals, which aren't counted, often outweigh it.", "The isomer shift is against a source in Pt, from the density at the nucleus by a straight line that is fitted to the measured shifts of 12 sites. It misses those by nearly a fifth of their range, so the shift isn't given as a value."]}, "run_times": {"this_property": ["r²SCAN single point with electric field gradients (16 atoms, 108 k-points): 29 s on 4 vCPUs (Intel Xeon).", "r²SCAN single point (16 atoms, 108 k-points): 40 s on 4 vCPUs (AMD EPYC).", "Together these used 4.6 vCPU-minutes."]}}